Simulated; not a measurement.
{"reaction": "Mg(iBu)2 → Mg(iBu) + iBu", "what": "Loss of iBu from diisobutylmagnesium as a radical, in the gas", "ligands": {"iBu": "isobutyl"}, "about": "Each species is calculated as one uncharged molecule in vacuum, in its lowest form found, whatever its form in a real solid, liquid or vapour. Molecules are chosen to fill series, and some have never been made.", "series": ["Loss of iBu from M(iBu)2 as a radical, in the gas", "Loss of X from MgX2 as a radical, in the gas", "Loss of iBu from Mg(iBu)Z as a radical, in the gas"], "method": {"program": "The DFT code, in Gaussian basis sets, with all electrons and scalar relativity (X2C).", "structures": "Shapes, conformers and spins were searched with the learned potential OrbMol-v2. The lowest few of each spin were then relaxed in PBE0-D3(BJ), which also gave the harmonic vibrations. That used x2c-TZVPPall on C and H, and the energies' basis on other atoms.", "energies": "Single points on those structures, each with a search for lower electronic states, in x2c-TZVPPall (quadruple zeta from K on) with added diffuse functions, and with no counterpoise correction. Open shells are unrestricted, and so is a singlet where that lowers it. Each species has the spin that is lowest in ωB97M-V, which is the main method. ωB97M(2) is a double hybrid.", "CCSD(T)": "On restricted Hartree–Fock orbitals, in x2c-TZVPPall, plus MP2's change on going to x2c-QZVPPall with added diffuse functions. Hf to Hg instead have cc-pwCVTZ-PP and cc-pwCVQZ-PP, with core potentials. The valence is correlated, with any shells just under it, and the rest is frozen. It isn't extrapolated to a complete basis.", "thermal_terms": "An ideal gas at 1 bar, of rigid rotors with PBE0-D3(BJ)'s unscaled harmonic vibrations. The entropy of modes under about 100 cm⁻¹ is damped by Grimme's formula. Only one conformer counts, so entropies and free energies of floppy molecules are rough. All the methods share these terms, and the spin–orbit shift.", "charges_and_bond_orders": "Intrinsic charges and spin populations come from the DFT code's own form of intrinsic atomic orbitals, and bond orders are Wiberg–Mayer indices in similar orbitals.", "spin_orbit_coupling": "Only degenerate radicals' first-order lowering is counted, from their PBE0 orbitals, or for a free atom from the DFT code's built-in PBE atom."}, "check_against_measurements": "This reaction counts as unchecked, as the check had too few cases like it. On 36 measured main-group bond enthalpies (nearly all to H, halogens or alkyls, and none of them to Ga or In), ωB97M-V is off by a mean of 10 kJ/mol (3.1%), and passes the marks that were set beforehand.", "check_of_the_search": "Of 139 random reactions that were searched again, with 2.5 times the effort and other random starts, 0 of 263 species and 2 of 32 saddles came out over 4 kJ/mol lower. The largest fall in a barrier was 41 kJ/mol (13%). The reaction enthalpies moved by a mean of 0.1 kJ/mol (0.04%). That leaves out 1 whose repeat hadn't ended.", "products_less_reactants": {"enthalpy_at_298_K_kJ_per_mol": {"ωB97M-V": 254.9, "PBE0-D3(BJ)": 229.2, "r²SCAN-D4": 218.9, "ωB97M(2)": 248.9, "CCSD(T)": 251.4}, "agreement": "The 5 values agree on its sign. They span 36 kJ/mol, or 14% of ωB97M-V's.", "its_parts_kJ_per_mol": {"ωB97M-V electronic energy": 263.7, "spin–orbit shift": 0.0, "PBE0-D3(BJ) zero-point energy": -9.9, "heating to 298 K": 1.1}, "PBE0-D3(BJ)_entropy_at_298_K_J_per_mol_K": 189, "ωB97M-V_Gibbs_energy_at_1_bar_kJ_per_mol": {"298 K": 199, "500 K": 157, "700 K": 115}, "D3(BJ)_dispersion's_part_of_PBE0's_value_kJ_per_mol": 9.5}, "the_broken_bond_in_PBE0-D3(BJ)": {"ligand": "iBu", "distances_Å": {"Mg–C": 2.11}, "bond_order": 0.48, "relaxed_force_constant_N_per_m": 146, "ligand's_intrinsic_charge_e": -0.67, "ligand's_Bader_charge_e": -0.77, "electronic_energy_to_part_the_unrelaxed_fragments_kJ_per_mol": 277, "their_relaxation_afterwards_kJ_per_mol": {"the rest": -1, "the ligand": -39}}, "ceilings_on_the_rate": {"method": "A rough ceiling, as no path was searched: the equilibrium constant, times the rate at which the two products would rejoin if every collision of hard spheres 5 Å across did so, and at most kT/h. A barrier to rejoining, a change of spin or the need to line up makes the real rate lower, perhaps by powers of ten. It's the forward rate alone, in the high-pressure limit, so a small molecule at a reactor's pressure can be far slower, and a surface far faster. The rates aren't checked against measurements, and an error of 10 kJ/mol changes one 8-fold at 300 °C. The methods share their entropies, whose error can be tenfold too, and isn't in the spread.", "200 °C": {"log10_of_the_rate_per_s": {"ωB97M-V": -8.1, "PBE0-D3(BJ)": -5.3, "r²SCAN-D4": -4.1, "ωB97M(2)": -7.5, "CCSD(T)": -7.7}, "spread_across_methods_in_powers_of_ten": 4.0, "in_ωB97M-V": {"set_by": "the products' parting", "ΔH_kJ_per_mol": 254, "log10_of_the_prefactor_of_exp(−ΔH/RT)_per_s": 19.9}}, "300 °C": {"log10_of_the_rate_per_s": {"ωB97M-V": -3.1, "PBE0-D3(BJ)": -0.8, "r²SCAN-D4": 0.1, "ωB97M(2)": -2.6, "CCSD(T)": -2.8}, "spread_across_methods_in_powers_of_ten": 3.3, "in_ωB97M-V": {"set_by": "the products' parting", "ΔH_kJ_per_mol": 253, "log10_of_the_prefactor_of_exp(−ΔH/RT)_per_s": 19.9}}, "400 °C": {"log10_of_the_rate_per_s": {"ωB97M-V": 0.4, "PBE0-D3(BJ)": 2.4, "r²SCAN-D4": 3.2, "ωB97M(2)": 0.8, "CCSD(T)": 0.6}, "spread_across_methods_in_powers_of_ten": 2.8, "in_ωB97M-V": {"set_by": "the products' parting", "ΔH_kJ_per_mol": 252, "log10_of_the_prefactor_of_exp(−ΔH/RT)_per_s": 19.9}}}, "species": [{"species": "Mg(iBu)2", "name": "diisobutylmagnesium", "formula": "C8H18Mg", "spin": "singlet", "starts_relaxed": {"by the learned potential": 32, "by DFT, until clearly higher": 3}, "in_PBE0-D3(BJ)": {"bonds_to_the_centre": [{"ligand": "iBu", "count": 2, "distances_Å": {"Mg–C": 2.11}, "bond_order": 0.48, "relaxed_force_constant_N_per_m": 146, "ligand's_intrinsic_charge_e": -0.67}], "angles_degrees": {"C–Mg–C": [180]}, "centre's_charge_e": {"intrinsic": 1.33, "Bader": 1.53}, "dipole_moment_D": 0.27, "highest_filled_level_eV": -5.86, "orbital_gap_eV": 5.41, "zero_point_energy_kJ_per_mol": 629.6, "entropy_at_298_K_J_per_mol_K": 468, "strongest_harmonic_infrared_bands_[cm⁻¹,km/mol]": [[615, 77], [3002, 168], [3012, 116], [3081, 245], [3115, 106]], "atoms_Å": "Mg 0.000 0.000 0.000; C -1.188 -2.684 1.677; C -1.493 -1.322 2.283; C -0.383 -0.908 3.237; C -1.715 -0.269 1.199; H -1.083 -3.458 2.442; H -0.243 -2.658 1.116; H -1.972 -2.995 0.984; H -2.408 -1.436 2.884; H 0.578 -0.837 2.709; H -0.585 0.069 3.682; H -0.250 -1.629 4.048; H -2.564 -0.559 0.567; H -2.002 0.684 1.659; C 1.776 -2.132 -1.944; C 2.558 -1.000 -1.294; C 3.070 -1.429 0.072; C 1.716 0.271 -1.198; H 0.910 -2.410 -1.329; H 2.384 -3.032 -2.066; H 1.400 -1.841 -2.928; H 3.441 -0.815 -1.925; H 3.719 -2.306 0.009; H 3.630 -0.627 0.557; H 2.235 -1.696 0.735; H 1.418 0.598 -2.202; H 2.322 1.089 -0.788"}}, {"species": "Mg(iBu)", "name": "isobutylmagnesium", "formula": "C4H9Mg", "spin": "doublet", "⟨S²⟩_in_ωB97M-V": 0.756, "starts_relaxed": {"by the learned potential": 24, "by DFT, until clearly higher": 2}, "in_PBE0-D3(BJ)": {"bonds_to_the_centre": [{"ligand": "iBu", "count": 1, "distances_Å": {"Mg–C": 2.151}, "bond_order": 0.53, "relaxed_force_constant_N_per_m": 114, "ligand's_intrinsic_charge_e": -0.66}], "centre's_charge_e": {"intrinsic": 0.66, "Bader": 0.69}, "centre's_intrinsic_spin_population": 0.66, "dipole_moment_D": 0.09, "highest_filled_level_eV": -4.55, "orbital_gap_eV": 2.62, "zero_point_energy_kJ_per_mol": 313.5, "entropy_at_298_K_J_per_mol_K": 344, "strongest_harmonic_infrared_bands_[cm⁻¹,km/mol]": [[1313, 46], [3008, 49], [3020, 44], [3085, 122], [3116, 53]], "atoms_Å": "Mg 0.000 0.000 0.000; C 1.128 2.218 -2.403; C 0.006 1.277 -2.815; C 0.576 -0.009 -3.394; C -0.941 0.995 -1.658; H 1.774 2.472 -3.246; H 0.733 3.147 -1.986; H 1.760 1.753 -1.635; H -0.552 1.775 -3.623; H -0.219 -0.697 -3.693; H 1.198 -0.526 -2.652; H 1.205 0.182 -4.267; H -1.771 0.353 -1.976; H -1.382 1.922 -1.275"}}, {"species": "iBu", "name": "isobutyl radical", "formula": "C4H9", "smiles": "[CH2]C(C)C", "spin": "doublet", "⟨S²⟩_in_ωB97M-V": 0.753}], "run_times": ["search over shapes, conformers and spins, with the learned potential OrbMol-v2, 3 runs (13 to 27 atoms): 25 to 163 s each on 4 vCPUs (AMD EPYC).", "PBE0-D3(BJ) relaxations and vibrations, in the DFT code (27 atoms): 285 s on 8 vCPUs (AMD EPYC).", "single points in four functionals, with PBE0's charges and bond orders, in the DFT code (27 atoms): 204 s on 8 vCPUs (AMD EPYC).", "PBE0-D3(BJ) relaxations and vibrations, in the DFT code, 2 runs (13 to 14 atoms): 43 to 158 s each on 4 vCPUs (AMD EPYC).", "single points in four functionals, with PBE0's charges and bond orders, in the DFT code, 2 runs (13 to 14 atoms): 35 to 98 s each on 4 vCPUs (AMD EPYC).", "CCSD(T) in a triple-zeta basis, and MP2 in a quadruple-zeta one, in the DFT code (27 atoms): 35 s on one H200.", "CCSD(T) in a triple-zeta basis, and MP2 in a quadruple-zeta one, in the DFT code (14 atoms): 327 s on 16 vCPUs (Intel Xeon).", "CCSD(T) in a triple-zeta basis, and MP2 in a quadruple-zeta one, in the DFT code (13 atoms): 80 s on 8 vCPUs (AMD EPYC).", "PBE0-D3(BJ) single points of the two unrelaxed fragments, in the DFT code (14 atoms): 8 s on 8 vCPUs (AMD EPYC)."]}